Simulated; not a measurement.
{"formula": "Cu2MgSnS4", "space_group": "I-42m", "property": "point defect", "of": {"defect": "Sn vacancy"}, "method": {"name": "HSE06 supercell at one k-point, with the atoms held where r²SCAN left them after a search in PBEsol, and corrected for its size", "program": "VASP 6.6.1, with our DFT code for the band gap and the permittivities, and pydefect 0.10.1 for the correction"}, "notes": ["Charges from +2 to −4 were calculated, in a supercell of 48 atoms whose images lie 10.3 Å apart. There, at one mean-value k-point, away from Γ, VASP relaxed 40 defect structures with PBEsol, and then, with r²SCAN, the best at each charge that the defect held. A relaxation stops, often at its first step in the second functional, once it is predicted to gain under 4 meV more in the first or 8 meV in the second, and that gain is counted. One that runs out of steps may have up to 50 meV left. The size correction (after Kumagai and Oba) uses a static permittivity of 9.9 to 10.2 by axis.", "The remaining notes are on the crystal's structure and ground state.", "r²SCAN puts Cu's and Ag's filled d levels too high, so such a compound's gap is typically 0.6 to 1.1 eV too narrow, and can close."], "caution": "Some of these results are doubtful; see the notes after them.", "values": {"host_band_gap_eV": 1.48, "stable_charges": null, "transition_levels": [{"charges": "+2/+1", "above_valence_band_eV": null, "below_conduction_band_eV": null}, {"charges": "+1/-1", "above_valence_band_eV": null, "below_conduction_band_eV": null}, {"charges": "-1/-2", "above_valence_band_eV": 1.2, "below_conduction_band_eV": 0.28}]}, "structure": {"cell": {"a": 5.523, "c": 10.813}, "sites": [["Cu", "4d", 0, 0.5, 0.25], ["Mg", "2a", 0, 0, 0], ["Sn", "2b", 0, 0, 0.5], ["S", "8i", 0.2484, 0.2484, 0.3641]], "relaxed_in": "r²SCAN", "starting_structure": "a calculated one, made by putting other elements into a structure from the Materials Project or the Crystallography Open Database and relaxing it with the learned potential PET-OMat"}, "ground_state": {"method": "r²SCAN", "program": "our DFT code", "energy_above_hull_meV_per_atom": 19, "magnetic_order": "none"}, "notes_on_the_results": {"notes": ["VASP then ran HSE06 on six of the defect's structures and on the perfect cell, with the atoms held. Those are the states that were stable in r²SCAN or might become so, and the hybrid hasn't tested any other charge. The valence-band top is the perfect cell's highest level, moved by r²SCAN's step from its k-point to the true top, and the gap of 1.5 eV is HSE06's by our DFT code. These values leave out spin–orbit coupling, which narrows the ground state's gap by 0.03 eV.", "The study in r²SCAN has these doubts. At a charge of +1 the search missed a lower structure, that of the next charge, so its energy and levels aren't settled. That charge may be the lowest in mid-gap, so the energy there isn't settled. With the Fermi level at the conduction-band bottom, Mg on Sn's site and a distant vacancy of Mg together cost 2.4 eV less, so there this vacancy may turn into such a pair. The hybrid ran only on its structures, so a level beside a charge of +1 isn't settled here either.", "As the Fermi level rises through the gap, the defect's charge seems to go from +2 to +1, then −1, then −2. (+2/+1) isn't settled, and came out 0.04 eV above the valence-band top and 1.44 eV below the conduction-band bottom. (+1/−1) isn't settled, and came out 0.95 eV above the valence-band top and 0.53 eV below the conduction-band bottom. It takes more than one electron at once (negative U), and there the charge 0 lies 0.37 eV higher. (−1/−2) lies 1.20 eV above the valence-band top and 0.28 eV below the conduction-band bottom.", "Counting from the valence-band top, the study from r²SCAN's energies, in the same gap, has (+2/+1) at 0.29 eV; (+1/−1) at 0.50 eV; (−1/−2) at 1.35 eV. Not all of that study's levels are settled.", "At a charge of −2, with two unpaired electrons and 64% of the atoms' spin on three S and four Cu, its 4 nearest S (at first 2.43 Å away) move about 0.05 Å inwards. At a charge of −1, with three unpaired electrons, its 4 nearest S (at first 2.43 Å away) move about 0.05 Å inwards. At a charge of +1, with one unpaired electron and 42% of the atoms' spin on one S, one S atom nearby moves 2.5 Å, into the empty site, and then has 2 S at 2.11 Å. At a charge of +2, one S atom nearby moves 2.5 Å, into the empty site, and then has 3 S at 2.11 to 2.50 Å.", "At a charge of −2 or above, the vacancy's holes can bond the anions around it in many ways. So further starting structures brought those anions together, or moved one towards the empty site. The most promising new structures, if any, were also relaxed in r²SCAN, and count where it finds them clearly lower. A still lower one isn't ruled out. That near the valence-band top, and at so high a charge, (+2/+1) may not lie in the gap at all, given the error of the correction for the cell's size. That near the conduction-band bottom, and at so high a charge, (−1/−2) may not lie in the gap at all, given the error of the correction for the cell's size.", "Each charge's spin was chosen at a k-point that splits degenerate levels, and in PBEsol unless another came close there, so a higher one may be the true one. At a charge of +2 it has in effect become S on Sn's site beside a vacancy of S. No barrier to that change was calculated, so a plain vacancy may persist, with other levels. Only the nearest neighbours are listed, so longer bonds may be left out.", "In r²SCAN another spin lay about as low at a charge of −1. The hybrid wasn't run with that spin, so such a charge may be more stable than it seems here."], "on_the_method": {"known_error": "This sort of defect wasn't checked systematically, but donors' levels deeper than 0.1 eV were 0.3 eV from measured ones on average, and anion vacancies' 0.5 eV."}}, "run_times": {"this_property": ["Our DFT code, HSE06 single point with band energies (8 atoms, 5×5×5 k-mesh, bands at 1 k-point): 47 s on 16 vCPUs (AMD EPYC).", "Our DFT code, r²SCAN single point with band energies (8 atoms, 147 k-points, bands at 4 k-points): 9 s on 4 vCPUs (AMD EPYC).", "Our DFT code, r²SCAN DFPT Γ-point phonons, permittivity and Born charges with their ground state (8 atoms, 245 k-points, 980-point k-mesh for the density and further k-points of its own for the field's response): 80 s on 16 vCPUs (AMD EPYC).", "pydefect, finite-size charge corrections, 44 runs: 1 to 4 s each on 4 vCPUs, summing to 1.8 min.", "Its runs, timed or not, include those on the perfect crystal, and the semilocal search for the defect's structures."]}}